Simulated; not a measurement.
{"formula": "Ti2Mn2RhIrSi2", "space_group": "P-4m2", "property": "magnetic ground state among collinear orders", "method": {"name": "r²SCAN", "program": "dft", "known_error": "On insulators without a U in our tests, it told rightly whether a magnet has a net moment or is an antiferromagnet in 124 of 135, missed measured ordered moments by 0.4 μB on average, and gave an order to 9 of 22 that really have none. Its competing phases and elements may have used any of our builds. Put on one zero, their energies agreed within 0.13 meV per atom in nine of ten, but about one magnetic run in fifty ended in another state."}, "notes": ["The values leave out spin–orbit coupling.", "In an intermetallic compound, boride, carbide or silicide of a transition metal, the gap in r²SCAN can be too wide as well as too narrow."], "structure": {"cell": {"a": 4.149, "c": 5.868}, "sites": [["Ti", "2g", 0, 0.5, 0.2479], ["Mn", "1a", 0, 0, 0], ["Mn", "1c", 0.5, 0.5, 0.5], ["Rh", "1b", 0.5, 0.5, 0], ["Ir", "1d", 0, 0, 0.5], ["Si", "2g", 0, 0.5, 0.7499]], "relaxed_in": "r²SCAN", "starting_structure": "a calculated one from the Open Quantum Materials Database"}, "values": {"magnetic_order": "none", "kind_of_order_is_decided_in_this_method": true, "net_moment_μB_per_formula_unit": 0.0}, "ground_state": {"method": "r²SCAN", "program": "dft", "energy_above_hull_meV_per_atom": 73}, "notes_on_the_results": {"notes": ["No moments survive from a start with parallel spins."]}}